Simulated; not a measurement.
{"formula": "Sc4PdAl3", "space_group": "P4/mmm", "property": "electric field gradients and quadrupole couplings", "method": {"name": "r²SCAN", "program": "our DFT code", "known_error": "In our tests on 74 crystals, 83 quadrupole couplings of various elements lay typically 10% from the measured ones, and within 25% four times in five, though small ones can be far off."}, "notes": ["The gradients are for atoms at rest. Vzz is the tensor's principal value of largest size. A coupling is the size of eQVzz/h, for the isotope's tabulated quadrupole moment Q (Stone, IAEA, INDC(NDS)-0833, 2021). A site's number counts its element's sites in the structure's order.", "The gradient at Pd is what is left of large parts that cancel. In our repeats of gradients over 0.3 × 10²¹ V/m² that passed our other checks, our DFT code's and VASP's sizes differed by over a quarter at 3 of 36 sites of Pd and 12 of 55 of Pt."], "caution": "Some of these results are doubtful; see the notes after them.", "values": {"sites": {"Sc1": {"Vzz_1e21_V_per_m2": 0.55, "asymmetry": 0.0, "isotope": "45Sc", "quadrupole_coupling_size_MHz": 2.95, "highest_NQR_line_MHz": 0.631}, "Sc2": {"Vzz_1e21_V_per_m2": -0.06, "asymmetry": 0.0, "isotope": "45Sc", "quadrupole_coupling_size_MHz": 0.345, "highest_NQR_line_MHz": 0.074}, "Pd": {"Vzz_1e21_V_per_m2": -4.13, "asymmetry": 0.0, "isotope": "105Pd", "quadrupole_coupling_size_MHz": 65.9, "highest_NQR_line_MHz": 19.8}, "Al1": {"Vzz_1e21_V_per_m2": 0.0}, "Al2": {"Vzz_1e21_V_per_m2": -0.08, "asymmetry": 0.0, "Vzz_axis": "along c", "isotope": "27Al", "quadrupole_coupling_size_MHz": 0.292, "highest_NQR_line_MHz": 0.088}}}, "structure": {"cell": {"a": 3.373, "c": 13.275}, "sites": [["Sc", "2g", 0, 0, 0.1184], ["Sc", "2g", 0, 0, 0.3732], ["Pd", "1c", 0.5, 0.5, 0], ["Al", "1d", 0.5, 0.5, 0.5], ["Al", "2h", 0.5, 0.5, 0.2464]], "relaxed_in": "r²SCAN", "starting_structure": "a calculated one from the Alexandria database"}, "ground_state": {"method": "r²SCAN", "program": "our DFT code", "energy_above_hull_meV_per_atom": 22, "magnetic_order": "none"}, "notes_on_the_results": {"notes": ["By Löwdin's projections, Al2's p orbital along the axis of Vzz holds 0.90 electrons, and the two across it 0.84 each on average. These counts move charge from anions to cations, so they compare only between sites with like neighbours, and to about 0.03 electron. In our tests an imbalance of under 0.2 electron followed the gradient poorly.", "At Al1, Vzz is under 0.005 in size, and is counted as zero.", "At Sc1, Sc2 and Pd, a coarser mesh of k-points may change the gradient by up to a quarter, or by 0.04 × 10²¹ V/m² where it is small."]}, "run_times": {"this_property": ["Our DFT code, r²SCAN single point with electric field gradients (8 atoms, 2,592 k-points): 9 s on 16 vCPUs (AMD EPYC).", "Our DFT code, r²SCAN single point with electric field gradients (8 atoms, 1,200 k-points): 16 s on 4 vCPUs (AMD EPYC).", "Our DFT code, r²SCAN single point (8 atoms, 576 k-points): 17 s on 4 vCPUs (AMD EPYC).", "Together these used 4.6 vCPU-minutes."]}}